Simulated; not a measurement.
{"formula": "Sr3ScP3", "space_group": "Pnma", "property": "dielectric response", "method": {"name": "r²SCAN perturbation theory for the field, and r²SCAN+rVV10 finite displacements for the vibrations, at 0 K", "program": "dft", "known_error": "In our tests against measurements, in r²SCAN, electronic permittivities over 5, in transition metals' compounds, were typically 16% too high (12 crystals), and static ones under 20 in those compounds were 13% off (10, mostly measured at room temperature)."}, "notes": ["The indices and the reflectance, at normal incidence, hold well below the gap and above the vibrations, and the polarisability is by Clausius and Mossotti's relation. A single permittivity is a mean over directions, and the single index and the reflectance follow from the mean electronic permittivity. The principal indices are listed lowest first, and the birefringence is their spread.", "Tensors have x along a and y in the plane of a and b, and a Born tensor is that of the atom at its site's listed position, with a row for each direction of the field. An element's sites are numbered in the structure's order.", "The listed frequencies are harmonic, at Γ and transverse, with each degenerate set given once. Stability away from Γ wasn't calculated.", "The remaining notes are on the crystal's structure and ground state.", "The gap in r²SCAN+rVV10 is typically 20 to 30% too narrow, by our tests."], "structure": {"cell": {"a": 12.593, "b": 4.377, "c": 14.047}, "sites": [["Sr", "4c", 0.0743, 0.25, 0.0989], ["Sr", "4c", 0.2697, 0.25, 0.2921], ["Sr", "4c", 0.351, 0.25, 0], ["Sc", "4c", 0.049, 0.25, 0.7036], ["P", "4c", 0.0408, 0.25, 0.3552], ["P", "4c", 0.0969, 0.25, 0.8814], ["P", "4c", 0.2368, 0.25, 0.6314]], "relaxed_in": "r²SCAN+rVV10", "starting_structure": "a guess, made by putting other elements into another crystal's structure, and relaxing or resizing it with learned potentials"}, "values": {"static_permittivity": 14.8, "electronic_permittivity": 7.08, "ionic_permittivity": 7.77, "refractive_index": 2.66, "principal_refractive_indices": [2.645, 2.652, 2.686], "birefringence": 0.041, "reflectance_below_the_gap": 0.206, "electronic_polarisability_Å3_per_formula_unit": 30.9, "static_permittivity_tensor": [[14.9, 0, 0], [0, 13.8, 0], [0, 0, 15.8]], "electronic_permittivity_tensor": [[7.03, 0, 0], [0, 7.0, 0], [0, 0, 7.21]], "born_charges_e": [{"site": "Sr1", "mean": 2.44, "tensor": [[2.6, 0, -0.12], [0, 2.3, 0], [-0.33, 0, 2.42]]}, {"site": "Sr2", "mean": 2.11, "tensor": [[2.12, 0, -0.23], [0, 2.37, 0], [-0.13, 0, 1.83]]}, {"site": "Sr3", "mean": 2.36, "tensor": [[2.06, 0, -0.13], [0, 2.31, 0], [-0.02, 0, 2.7]]}, {"site": "Sc", "mean": 2.39, "tensor": [[2.28, 0, -0.03], [0, 2.59, 0], [-0.2, 0, 2.3]]}, {"site": "P1", "mean": -3.12, "tensor": [[-2.92, 0, -0.25], [0, -3.89, 0], [-0.26, 0, -2.54]]}, {"site": "P2", "mean": -3.08, "tensor": [[-2.65, 0, -0.12], [0, -2.59, 0], [-0.02, 0, -3.99]]}, {"site": "P3", "mean": -3.1, "tensor": [[-3.49, 0, 0.26], [0, -3.09, 0], [0.43, 0, -2.73]]}], "infrared_active_frequencies_cm-1": [57, 61, 75, 77, 80, 100, 100, 107, 110, 121, 135, 140, 144, 152, 153, 163, 165, 196, 201, 205, 205, 216, 218, 234, 250, 276, 296, 299, 306, 315, 329, 341], "permittivity_that_each_adds": [0.29, 0.01, 0.06, 0.22, 0.05, 0.18, 0.23, 0.1, 0.24, 0.0, 0.44, 0.22, 0.57, 0.24, 0.17, 0.77, 0.22, 0.24, 0.2, 0.1, 0.39, 0.57, 0.4, 0.06, 0.09, 0.15, 0.07, 0.46, 0.33, 0.58, 0.04, 0.07], "other_optical_frequencies_cm-1": [51, 52, 59, 62, 67, 75, 77, 88, 88, 95, 98, 98, 100, 101, 108, 112, 115, 116, 125, 130, 139, 142, 144, 145, 150, 151, 153, 165, 190, 195, 203, 204, 205, 208, 217, 218, 218, 223, 240, 248, 272, 285, 290, 315, 317, 317, 330, 343, 352], "highest_polar_longitudinal_frequency_cm-1": 365}, "ground_state": {"method": "r²SCAN+rVV10", "program": "dft", "energy_above_hull_meV_per_atom": 0, "magnetic_order": "none"}, "notes_on_the_results": {"notes": ["Of the 7.77 that the ions add to the mean permittivity, 0.77 comes from the vibration at 163 cm⁻¹ (kinetic energy 68% Sr and 25% P). The lowest vibration that adds 0.1 or more is at 57 cm⁻¹ (86% Sr and 11% P), and adds 0.29. The polar vibrations' mean frequency, weighted by what each adds and taken over inverse squares, is 140 cm⁻¹.", "The lowest optical vibration's kinetic energy is 71% Sr and 19% P, and the highest one's 61% P and 37% Sc.", "The structure's symmetry forbids piezoelectricity."]}, "run_times": {"this_property": ["r²SCAN+rVV10 finite-difference Γ-point phonons with their ground state (28 atoms, 20 k-points): 5.3 min on 16 vCPUs (Intel Xeon).", "r²SCAN DFPT permittivity and Born charges with their ground state (28 atoms, 20 k-points, further k-points of its own for the field's response): 2.5 min on 16 vCPUs (Intel Xeon).", "Together these used 2.1 vCPU-hours."]}}